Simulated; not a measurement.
{"formula": "Gd2TeI2", "space_group": "R-3m", "property": "relaxed structure and formation energy", "method": {"name": "r²SCAN+rVV10", "program": "our DFT code", "known_error": "On layered crystals in our tests, it missed measured formation enthalpies by 0.08 eV per atom and volumes by 1.9% on average. Its competing phases and elements may have used any of our builds. Put on one zero, their energies agreed within 0.13 meV per atom in nine of ten, but about one magnetic run in fifty ended in another state."}, "notes": ["A learned potential took the relaxation's first steps, and DFT finished it. No distortion of lower symmetry was looked for, except any that an order of spins or orbitals brings, so the crystal may be unstable against one.", "The values with spin–orbit coupling rest on a further run, with no atom moved and the spins started along c. All the others leave it out. In our tests on six compounds, our DFT code and VASP differed by 0.01 eV per atom on average in the coupling's effect on the formation energy.", "The hull is built from a list of measured and predicted phases of these elements, in the same method. Most of those were relaxed by a learned potential and then loosely by DFT, which in a few left the potential's cell as it was.", "The states at the Fermi level are averaged over about 0.1 eV.", "Our list of phases has no other structure of this formula, so none was compared.", "Without a U, r²SCAN+rVV10 can turn an insulating oxide or halide with moments into a metal."], "caution": "Some of these results are doubtful; see the notes after them.", "structure": {"cell": {"a": 4.353, "c": 31.782}, "sites": [["Gd", "6c", 0, 0, 0.386], ["Te", "3a", 0, 0, 0], ["I", "6c", 0, 0, 0.2196]], "relaxed_in": "r²SCAN+rVV10", "before_relaxation": {"source": "a calculated one from the Alexandria database", "space_group": "R-3m", "cell": {"a": 4.385, "c": 33.791}, "sites": [["Gd", "6c", 0, 0, 0.3838], ["Te", "3a", 0, 0, 0], ["I", "6c", 0, 0, 0.2252]]}}, "values": {"formation_energy_eV_per_atom": -1.533, "energy_above_hull_meV_per_atom": 35, "cohesive_energy_eV_per_atom": 4.33, "band_gap_eV": 0.0, "states_at_fermi_level_per_eV_per_atom": 0.32, "unenhanced_sommerfeld_coefficient_mJ_per_K2_per_mol_of_atoms": 0.76, "density_g_per_cm3": 6.65, "volume_Å3_per_atom": 34.77, "magnetic_order": "antiferromagnetic", "kind_of_order_is_decided_in_this_method": true, "net_moment_μB_per_formula_unit": 0.0, "formation_energy_with_spin_orbit_eV_per_atom": -1.519, "band_gap_with_spin_orbit_eV": 0.0, "states_at_fermi_level_with_spin_orbit_per_eV_per_atom": 0.33, "dimensions_of_bonding": 2, "is_polar": false, "nearest_neighbours_Å": {"Gd–Te": 3.02, "Gd–I": 3.17}, "neighbours": {"Gd": "3 Te at 3.02 Å and 3 I at 3.17 Å [GdTe₃I₃ octahedron]", "Te": "6 Gd at 3.02 Å", "I": "3 Gd at 3.17 Å"}, "lowest_mixture_of_other_formulas": [{"formula": "GdI2", "space_group": "R3m", "share_of_atoms": 0.6, "formation_energy_eV_per_atom": -1.533, "structure_is_from": "Alexandria"}, {"formula": "GdTe", "space_group": "P-6m2", "share_of_atoms": 0.4, "formation_energy_eV_per_atom": -1.622, "structure_is_from": "the Materials Project"}], "energy_above_that_mixture_meV_per_atom": 35}, "notes_on_the_results": {"notes": ["Through its 3 Te and 3 I, Gd shares edges with 9 Gd, and corners with 3 Gd (Gd–Te–Gd 180°).", "The strongest bonds, judged by their lengths, form layers, and the shortest contact between those is I–I at 4.20 Å.", "The formation energy is relative to ferromagnetic hcp Gd, trigonal Te and solid I₂.", "In its magnetic order, a distortion strains the crystal by up to 1.9% and shifts atoms by up to 0.02 Å, which is averaged out in the structure that is given.", "With spin–orbit coupling it has no gap, as the last band that the electrons could fill and the next overlap by at least 0.08 eV. Without it there is none, as they overlap by at least 0.09 eV. The two overlaps come from different k-points, so a change in them needn't all be the coupling's. With so many states at the Fermi level, that doesn't mean that it is near a gap.", "r²SCAN+rVV10 can choose the wrong magnetic order in a metal."]}, "run_times": {"relaxation_and_ground_state": ["The learned potential PET-OMat, first guess at the structure, which DFT may not use (5 atoms): 7 s on 4 vCPUs (Intel Xeon).", "Our DFT code, r²SCAN+rVV10 single point, 4 runs (5 atoms, spin-polarised): from 8 s (242 k-points, light settings) to 12 s (64 k-points) on 4 vCPUs (Intel Xeon), summing to 40 s.", "Our DFT code, r²SCAN+rVV10 single point, 7 runs (10 atoms, spin-polarised, light settings): from 6 s to 20 s (both of those: 128 k-points) on 16 vCPUs, summing to 86 s.", "Our DFT code, r²SCAN+rVV10 relaxation, 5 runs (spin-polarised): from 11 s (5 atoms, 338 k-points, 2 steps) to 25 s (10 atoms, 280 k-points, 6 steps) on 16 vCPUs, summing to 91 s.", "Our DFT code, r²SCAN+rVV10 single point with band energies (10 atoms, 280 k-points, bands at 217 k-points, spin-polarised): 69 s on 16 vCPUs (Intel Xeon).", "Our DFT code, r²SCAN+rVV10 single point with density of states (10 atoms, 70 k-points, 560-point k-mesh for the density of states, spin-polarised): 30 s on 16 vCPUs (AMD EPYC).", "Our DFT code, r²SCAN+rVV10+SOC single point with density of states (10 atoms, 70 k-points, 560-point k-mesh for the density of states): 15 min on 16 vCPUs (Intel Xeon).", "Our DFT code, r²SCAN+rVV10+SOC single point with band energies (10 atoms, 70 k-points, bands at 16 k-points): 44 s on 16 vCPUs (Intel Xeon).", "Together these used 5.4 vCPU-hours."]}}